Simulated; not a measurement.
{"formula": "Y3MgAu2", "space_group": "P4/mmm", "property": "Bader charges", "method": {"name": "r²SCAN, with Bader's analysis of the density", "program": "our DFT code", "known_error": "In our tests on over 100 crystals, our DFT code's and VASP's mean charges of an element differed by 0.01 e in the median, and by about 0.3 e at most, in perchlorates, where our DFT code's match a calculation with all the electrons."}, "notes": ["Sites are numbered by element in the order of the structure's list, and are given only where an element's atoms differ by 0.05 e or more.", "A Bader charge is not an oxidation state: in a salt it's usually smaller, and in an alloy it also counts how the atoms share the space.", "Our own script averages the atoms' charges, and gives any maximum of the density on a bond between two like atoms of a non-metal or metalloid to those atoms.", "Electrons between the atoms, as in an electride, count as an atom's unless the density has a maximum there.", "The values leave out spin–orbit coupling."], "values": {"mean_charges_e": {"Y": 1.53, "Mg": -0.59, "Au": -2.0}, "charges_of_unlike_sites_e": {"Y1": 1.73, "Y2": 1.43}, "mean_basin_volumes_Å3": {"Y": 18.0, "Mg": 27.8, "Au": 33.1}}, "structure": {"cell": {"a": 3.624, "c": 11.254}, "sites": [["Y", "1a", 0, 0, 0], ["Y", "2g", 0, 0, 0.3116], ["Mg", "1d", 0.5, 0.5, 0.5], ["Au", "2h", 0.5, 0.5, 0.1663]], "relaxed_in": "r²SCAN", "starting_structure": "a calculated one from the Alexandria database"}, "ground_state": {"method": "r²SCAN", "program": "our DFT code", "energy_above_hull_meV_per_atom": 74, "magnetic_order": "none"}, "run_times": {"this_property": ["Our DFT code, r²SCAN single point with Bader charges (6 atoms, 588 k-points): 13 s on 4 vCPUs (AMD EPYC)."]}}